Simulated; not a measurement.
{"formula": "Ba5Si3", "space_group": "P4/ncc", "property": "electric field gradients and quadrupole couplings", "method": {"name": "r²SCAN", "program": "dft", "known_error": "These runs use the DFT code's usual PAW data, as the ground state did."}, "notes": ["The gradients are for atoms at rest. Vzz is the tensor's principal value of largest size. A coupling is the size of eQVzz/h, for the isotope's tabulated quadrupole moment Q (Stone, IAEA, INDC(NDS)-0833, 2021). A site's number counts its element's sites in the structure's order.", "The gradients are those of the magnetic state, whose order, uneven filling of the orbitals or slight distortion can give a site a gradient or an asymmetry that the structure's symmetry forbids. Where it makes a site's atoms differ, the largest is given. An NQR line leaves out the hyperfine field of that order, which would split it."], "caution": "Some of these results are doubtful; see the notes after them.", "values": {"sites": {"Ba1": {"Vzz_1e21_V_per_m2": 6.25, "asymmetry": 0.0, "Vzz_axis": "along c (towards a neighbouring Si)", "isotope": "137Ba", "quadrupole_coupling_size_MHz": 35.7, "highest_NQR_line_MHz": 17.8}, "Ba2": {"Vzz_1e21_V_per_m2": 6.74, "asymmetry": 0.14, "Vzz_axis": "towards a neighbouring Si", "isotope": "137Ba", "quadrupole_coupling_size_MHz": 38.5, "highest_NQR_line_MHz": 19.3}, "Si1": {"Vzz_1e21_V_per_m2": -0.79, "asymmetry": 0.0}, "Si2": {"Vzz_1e21_V_per_m2": 1.91, "asymmetry": 0.36}}}, "structure": {"origin_choice": 2, "cell": {"a": 8.51, "c": 16.574}, "sites": [["Ba", "4c", 0.25, 0.25, 0.2166], ["Ba", "16g", 0.0515, 0.5813, 0.1096], ["Si", "4c", 0.25, 0.25, 0.0099], ["Si", "8f", 0.1486, 0.8514, 0.25]], "relaxed_in": "r²SCAN", "starting_structure": "a measured one from the Crystallography Open Database"}, "ground_state": {"method": "r²SCAN", "program": "dft", "energy_above_hull_meV_per_atom": 13, "magnetic_order": "ferromagnetic", "kind_of_order_is_decided_in_this_method": false}, "notes_on_the_results": {"notes": ["At Si1 and Si2, a coarser mesh of k-points may change the gradient by up to a quarter, or by 0.04 × 10²¹ V/m² where it is small.", "The remaining notes are on the crystal's structure and ground state.", "Learned potentials relaxed some other structures of this formula and put them higher, and DFT didn't calculate them, so one may still be lower.", "DFT often gives a metal weak moments that the real one lacks, so this one's may not be real."]}, "run_times": {"this_property": ["r²SCAN single point with electric field gradients (32 atoms, 100 k-points, spin-polarised): 39 s on 16 vCPUs (Intel Xeon).", "r²SCAN single point with electric field gradients on a coarser k-mesh as a check (32 atoms, 75 k-points, spin-polarised): 1.9 min on 16 vCPUs (Intel Xeon).", "Together these used 40 vCPU-minutes."]}}